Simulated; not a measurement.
{"formula": "MnPtSbO6", "space_group": "Pc", "property": "a calculation that gave no result", "of": {"calculation": "magnetocrystalline anisotropy", "settings": {"functional": "r2SCAN", "self-consistent": false}}, "method": {"name": "magnetocrystalline anisotropy, for the crystal as relaxed in r²SCAN+U (U = 1.7 eV on Mn)", "program": "dft"}, "notes": ["The remaining notes are on the crystal's structure and ground state.", "In our tests on oxides, the gap in r²SCAN with a U missed measured ones by 0.5 eV on average, and was about as often too wide as too narrow.", "r²SCAN+U can choose the wrong magnetic order, or give one to a crystal that really has none."], "structure": {"cell": {"a": 4.599, "b": 4.603, "c": 10.301, "beta": 114.88}, "sites": [["Mn", "2a", 0, 0.2488, 0], ["Pt", "2a", 0.3324, 0.2391, 0.3342], ["Sb", "2a", 0.665, 0.2629, 0.6681], ["O", "2a", 0.0229, 0.0729, 0.8351], ["O", "2a", 0.3105, 0.4483, 0.5018], ["O", "2a", 0.3619, 0.0401, 0.1679], ["O", "2a", 0.6364, 0.4602, 0.8319], ["O", "2a", 0.6959, 0.0611, 0.5022], ["O", "2a", 0.9728, 0.4272, 0.1634]], "relaxed_in": "r²SCAN+U (U = 1.7 eV on Mn)", "starting_structure": "a guess, made by putting other elements into another crystal's structure, and relaxing or resizing it with learned potentials"}, "ground_state": {"method": "r²SCAN+U", "program": "dft", "energy_above_hull_meV_per_atom": 16, "magnetic_order": "ferromagnetic"}, "notes_on_the_results": {"notes": ["The anisotropy is not settled, since second variation comes out unstable, and self-consistent runs alone aren't made for an order of so low a symmetry. The finest k-mesh has 72 points, with a smearing of 0.05 eV. An unstable response may be the method's fault, or the calculated collinear order may be no minimum."]}, "run_times": {"this_calculation": ["r²SCAN single point with force-theorem magnetic anisotropy (18 atoms, 72 k-points, spin-polarised): 54 s on 16 vCPUs (AMD EPYC).", "pymatgen, Ewald sums of magnetic dipoles: 1 s on 4 vCPUs (Intel Xeon).", "r²SCAN single point with force-theorem magnetic anisotropy, stopped by an error, 3 runs (18 atoms, 72 k-points, 576-point k-mesh for the non-self-consistent bands, spin-polarised): 3.3 to 3.7 min each on 16 vCPUs (AMD EPYC), summing to 10 min.", "r²SCAN single point (18 atoms, 72 k-points, spin-polarised): 77 s on 4 vCPUs (AMD EPYC).", "Together these used 3.1 vCPU-hours."]}}